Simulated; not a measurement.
{"formula": "Sr3Ni2As3", "space_group": "Cmcm", "property": "optical response and colour of a metal", "method": {"name": "r²SCAN", "program": "dft", "known_error": "In our tests on 21 metals, its reflectance near 633 nm missed the measured one by 4 percentage points in the median, but by 19 to 28 in copper, TiN and AuAl₂, and in an earlier test by 38 in VN."}, "notes": ["The spectrum is that of independent particles, without local fields or spin–orbit coupling. The free electrons' damping isn't calculated, but taken as 0.1 eV. The transitions between bands are smeared by 0.1 eV, and their lifetimes, which would smooth peaks and dips, are left out.", "A reflectance is a flat surface's at normal incidence, and the colour is that of its mirror reflection in daylight. They and ε are means over polarisations. The film is free-standing and has that mean ε, and the sunlight is AM1.5G. The sphere is far smaller than the wavelength, and a value for a range is a mean over photon energy.", "The lowest plasmon is taken as the first energy at which ε₁ rises through zero with an ε₂ under 2, or under 5 if that zero is sharp. The strongest peak of energy loss can lie far higher. Over 8 eV ε₁ often grazes zero, so the plasmon can be many eV wide, and another zero could have counted. Its energy hasn't been tested against measurement."], "caution": "Some of these results are doubtful; see the notes after them.", "structure": {"cell": {"a": 4.16, "b": 11.265, "c": 15.718}, "sites": [["Sr", "4c", 0, 0.0494, 0.25], ["Sr", "8f", 0, 0.3524, 0.0919], ["Ni", "8f", 0, 0.3647, 0.6224], ["As", "4c", 0, 0.7557, 0.25], ["As", "8f", 0, 0.0816, 0.0593]], "relaxed_in": "r²SCAN", "starting_structure": "a calculated one from the Alexandria database"}, "values": {"unscreened_plasma_energy_of_free_electrons_eV": 1.78, "least_unscreened_plasma_energy_over_polarisations_eV": 0.69, "polarisation_of_plasmon_and_onset": "along a", "lowest_plasmon_eV": 13.59, "interband_onset_eV": null, "reflectance_percent": {"450 nm": 29, "550 nm": 44, "633 nm": 46, "650 nm": 47}, "permittivity_at_633_nm": {"ε1": 2.1, "ε2": 14}, "interband_ε2": {"0.5 eV": 11, "0.75 eV": 13, "1 eV": 8.7, "1.25 eV": 12, "1.5 eV": 16, "2 eV": 13, "3 eV": 7.3, "5 eV": 7.1}, "colour_CIELAB": {"L*": 71, "a*": -2, "b*": 16, "C*": 16}, "sunlight_absorbed_by_an_opaque_piece_percent": 59, "daylight_through_a_10_nm_film_percent": 38, "width_of_hyperbolic_range_eV": 0.26, "absorption_of_a_small_sphere_in_water_um2_per_um3": {"400 to 700 nm": 20, "700 to 1350 nm": 4.6}, "mean_interband_ε2_from_800_to_2500_nm": 12}, "ground_state": {"method": "r²SCAN", "program": "dft", "energy_above_hull_meV_per_atom": 92, "magnetic_order": "none"}, "notes_on_the_results": {"notes": ["The free electrons' plasma energy is 1.78 eV (2.9 along a, 0.7 along b and 0.8 along c). The plasmon is given for light polarised along a, where the crystal conducts best. That polarisation's ε₁ first rises through zero at 0.83 eV, but with an ε₂ of 7.8 that is too damped to count as a plasmon. The lowest zero that is sharp, or has little loss, is the plasmon at 13.59 eV.", "Up to 8 eV, the mean ε₂ of the transitions between bands has local peaks of 17 at 1.7 eV and 7.4 at 4.8 eV. For light polarised along a, the ε₂ of the transitions between bands is already over 1 at 0.3 eV, the lowest energy that is looked at, so no onset is given. A clear window, in which it stays under 1 just above the plasmon, is looked for only where the plasmon lies under 5 eV.", "At 633 nm, by axis, ε is −0.60 + 12i along a, 5.8 + 15i along b and 1.2 + 15i along c. Depending on the polarisation, it reflects 47% along a, 44% along b and 48% along c, a contrast of 4 points.", "Between 0.5 and 5 eV, a small sphere of it in water absorbs with its most prominent peak at 2.48 eV, where its cross-section for each volume is 27 μm² per μm³ and ε is −0.89 + 6.6i for the polarisation that absorbs most. By 5 eV that cross-section has risen further, to 49. The sphere's plasmon needs ε₁ near −3.5 and a small ε₂.", "From 0.3 eV, the lowest energy that is looked at, to 0.56 eV the crystal is hyperbolic: ε₁ is negative for one polarisation and positive for another, and in both larger in size than ε₂. The loss matters least at 0.30 eV, where ε is −70 + 46i along a, 13 + 4.2i along b and 28 + 11i along c. Its upper end is set by the negative ε₁, and just beyond it ε is −14 + 14i along a.", "Its free electrons move almost only along one direction. Such a metal often opens a gap by a Peierls distortion, which needs a larger cell or less symmetry than the relaxation allows."]}, "run_times": {"this_property": ["r²SCAN single point with independent-particle optics (16 atoms, 225 k-points, 265 bands, k·p interpolation between the k-points): 7.6 min on 16 vCPUs (Intel Xeon)."]}}